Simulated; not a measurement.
{"formula": "Ba8SbP3Br4", "space_group": "R-3m", "property": "Mössbauer parameters", "of": {"nucleus": "121Sb"}, "method": {"name": "r²SCAN+rVV10", "program": "dft", "known_error": "In our tests its isomer shifts missed 16 measured ones by 0.5 mm/s on average, and its quadrupole couplings missed 83 measured ones of various elements, three of them Sb's, by 10% in the median."}, "notes": ["The parameters are for atoms at rest. Velocities are for the γ ray of 37.13 keV. The coupling is eQVzz, for the ground level's tabulated quadrupole moment Q of −543 mb (Stone, IAEA, INDC(NDS)-0833, 2021).", "The isomer shift is against InSb, from the density at the nucleus by a straight line that is fitted to the measured shifts of 16 sites. In our tests that line put InSb itself at +0.47 mm/s, and not at zero. How well it ranks similar crystals hasn't been tested.", "Spin–orbit coupling is left out, which can move the gradients at and beside Sb. In our tests it moved some heavy elements' by next to nothing, and Bi's in Bi₂Se₃ by over half.", "The remaining notes are on the crystal's structure and ground state.", "The gap in r²SCAN+rVV10 is typically 20 to 30% too narrow, by our tests.", "With spin–orbit coupling a gap in r²SCAN+rVV10 is usually too narrow, so it needn't be nearer the real one than the gap without."], "structure": {"cell": {"a": 9.517, "c": 23.322}, "sites": [["Ba", "6c", 0, 0, 0.2613], ["Ba", "18h", 0.1606, 0.8394, 0.5931], ["Sb", "3a", 0, 0, 0], ["P", "9e", 0.5, 0, 0], ["Br", "3b", 0, 0, 0.5], ["Br", "9d", 0.5, 0, 0.5]], "relaxed_in": "r²SCAN+rVV10", "starting_structure": "a calculated one from the Alexandria database"}, "values": {"sites": {"Sb": {"isomer_shift_mm_per_s": 1.16, "quadrupole_coupling_mm_per_s": -2.31, "Vzz_1e21_V_per_m2": 5.27, "asymmetry": 0, "Vzz_axis": "along c"}}}, "ground_state": {"method": "r²SCAN+rVV10", "program": "dft", "energy_above_hull_meV_per_atom": 20, "magnetic_order": "none"}, "notes_on_the_results": {"notes": ["By Löwdin's projections, Sb's valence shell holds 1.48 s and 4.01 p electrons, of which the p orbital along the axis of Vzz holds 1.35 electrons, and the two across it 1.33 each on average. These counts move charge from anions to cations, so they compare only between sites with like neighbours, and to about 0.03 electron. In our tests an imbalance of under 0.2 electron followed the gradient poorly. In a few test crystals an s electron was worth about −19 mm/s of shift, and a p electron +1."]}, "run_times": {"this_property": ["r²SCAN+rVV10 single point with electric field gradients (16 atoms, 4×4×4 k-mesh): 42 s on 4 vCPUs (Intel Xeon).", "r²SCAN+rVV10 single point (16 atoms, 4×4×4 k-mesh): 54 s on 4 vCPUs (Intel Xeon).", "Together these used 6.4 vCPU-minutes."]}}